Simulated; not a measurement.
{"formula": "Nb4InC2As", "space_group": "P-6m2", "property": "optical response and colour of a metal", "method": {"name": "r²SCAN", "program": "dft", "known_error": "In our tests on 21 metals, its reflectance near 633 nm missed the measured one by 4 percentage points in the median, but by 19 to 28 in copper, TiN and AuAl₂, and in an earlier test by 38 in VN."}, "notes": ["The spectrum is that of independent particles, without local fields or spin–orbit coupling. The free electrons' damping isn't calculated, but taken as 0.1 eV. The transitions between bands are smeared by 0.1 eV, and their lifetimes, which would smooth peaks and dips, are left out.", "A reflectance is a flat surface's at normal incidence, and the colour is that of its mirror reflection in daylight. They and ε are means over polarisations. The film is free-standing and has that mean ε, and the sunlight is AM1.5G. The sphere is far smaller than the wavelength, and a value for a range is a mean over photon energy.", "The lowest plasmon is taken as the first energy at which ε₁ rises through zero with an ε₂ under 2, or under 5 if that zero is sharp. The strongest peak of energy loss can lie far higher. Over 8 eV ε₁ often grazes zero, so the plasmon can be many eV wide, and another zero could have counted. Its energy hasn't been tested against measurement."], "structure": {"cell": {"a": 3.262, "c": 13.143}, "sites": [["Nb", "2g", 0, 0, 0.3583], ["Nb", "2h", "1/3", "2/3", 0.1818], ["In", "1a", 0, 0, 0], ["C", "2i", "2/3", "1/3", 0.2669], ["As", "1d", "1/3", "2/3", 0.5]], "relaxed_in": "r²SCAN", "starting_structure": "a calculated one, made by putting other elements into a structure from the Materials Project or the Crystallography Open Database and relaxing it with the learned potential PET-OMat"}, "values": {"unscreened_plasma_energy_of_free_electrons_eV": 4.14, "least_unscreened_plasma_energy_over_polarisations_eV": 2.61, "polarisation_of_plasmon_and_onset": "across c", "lowest_plasmon_eV": 20.42, "interband_onset_eV": null, "reflectance_percent": {"450 nm": 49, "550 nm": 52, "633 nm": 49, "650 nm": 49}, "permittivity_at_633_nm": {"ε1": 6.9, "ε2": 21}, "interband_ε2": {"0.5 eV": 43, "0.75 eV": 38, "1 eV": 28, "1.25 eV": 23, "1.5 eV": 19, "2 eV": 20, "3 eV": 17, "5 eV": 11}, "colour_CIELAB": {"L*": 77, "a*": -2, "b*": 1, "C*": 3}, "sunlight_absorbed_by_an_opaque_piece_percent": 46, "daylight_through_a_10_nm_film_percent": 21, "width_of_hyperbolic_range_eV": 0.0, "absorption_of_a_small_sphere_in_water_um2_per_um3": {"400 to 700 nm": 11, "700 to 1350 nm": 5.8}, "mean_interband_ε2_from_800_to_2500_nm": 29}, "ground_state": {"method": "r²SCAN", "program": "dft", "energy_above_hull_meV_per_atom": 13, "magnetic_order": "none"}, "notes_on_the_results": {"notes": ["The free electrons' plasma energy is 4.14 eV (4.7 across c and 2.6 along c). The plasmon is given for light polarised across c, where the crystal conducts best. That polarisation's ε₁ first rises through zero at 1.00 eV, but with an ε₂ of 24 that is too damped to count as a plasmon. The lowest zero that is sharp, or has little loss, is the plasmon at 20.42 eV.", "For light polarised across c, the ε₂ of the transitions between bands is already over 1 at 0.3 eV, the lowest energy that is looked at, so no onset is given. A clear window, in which it stays under 1 just above the plasmon, is looked for only where the plasmon lies under 5 eV.", "At 633 nm, by axis, ε is 9.1 + 16i across c and 2.5 + 30i along c. Depending on the polarisation, it reflects 45% across c and 59% along c, a contrast of 14 points.", "The absorption of a small sphere of it in water has no strong, clear peak between 0.5 and 5 eV, but rises to 43 μm² per μm³ by 5 eV. The sphere's plasmon needs ε₁ near −3.5 and a small ε₂.", "From 4.02 eV to 5.28 eV, ε₁ is negative for one polarisation and positive for another, and that is the widest of several such stretches. But to count as hyperbolic it has to be larger in size than ε₂ in both, and no such range is 0.05 eV wide. Within that stretch it comes nearest at 4.80 eV, where ε is −1.5 + 12i across c and 1.5 + 9.9i along c."]}, "run_times": {"this_property": ["r²SCAN single point with independent-particle optics (8 atoms, 676 k-points, 104 bands, k·p interpolation between the k-points): 73 s on 4 vCPUs (AMD EPYC)."]}}